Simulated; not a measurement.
{"formula": "Ti3NbO8", "space_group": "P2/m", "property": "surface energy and work function", "of": {"face": "(1 0 0)", "termination": "half a plane of O, with half a plane of Ti at 0.90 Å, half a plane of O at 1.82 Å and O at 2.23 Å beneath it as cut"}, "method": {"name": "r²SCAN+U (U = 1.4 eV on Ti) on a slab", "program": "dft", "known_error": "In our r²SCAN tests on four faces of Fe and Ni, work functions were 0.25 to 1.0 eV too low, and Fe's mean surface energy matched measurement; other magnets' are untested. No slab in those tests had a U."}, "notes": ["The slab was started in the crystal's magnetic order, and no other was tried at the face.", "The surface stress is rough: in our test on one face of a metal, it went from 0.8 to 1.9 N/m with the mesh and the thickness.", "The cut isn't flat, but goes round some atoms.", "The cut breaks 14.4 Ti–O (2.00 to 2.01 Å) bonds per nm², for the two new faces together.", "With a U, the d or f electrons at a face may have several states, and no other was sought.", "The remaining notes are on the crystal's structure and ground state.", "r²SCAN+U can choose the wrong magnetic order, or give one to a crystal that really has none."], "caution": "The crystal's structure or ground state is in some doubt; see the notes after the results.", "structure": {"cell": {"a": 4.66, "b": 2.983, "c": 9.328, "beta": 90.57}, "sites": [["Ti", "1a", 0, 0, 0], ["Ti", "2n", 0.496, 0.5, 0.759], ["Nb", "1c", 0, 0, 0.5], ["O", "2m", 0.2992, 0, 0.6553], ["O", "2m", 0.3103, 0, 0.1498], ["O", "2n", 0.1906, 0.5, 0.903], ["O", "2n", 0.2102, 0.5, 0.3974]], "relaxed_in": "r²SCAN+U (U = 1.4 eV on Ti)", "starting_structure": "a calculated one from the Materials Project", "slab": {"atoms": 36, "thickness_A": 14.0, "surface_cell": {"a": 2.98, "b": 9.33, "gamma": 90.0}}}, "values": {"surface_energy_J_per_m2": 0.84, "work_function_eV": 4.91, "tensile_surface_stress_averaged_over_directions_N_per_m": -0.1, "outer_atoms_move_out_from_slab_middle_A": {"O": 0.12}}, "ground_state": {"method": "r²SCAN+U", "program": "dft", "energy_above_hull_meV_per_atom": 17, "magnetic_order": "ferromagnetic", "kind_of_order_is_decided_in_this_method": false}, "notes_on_the_results": {"notes": ["The slab is bare and stoichiometric. A learned potential (PET-OMat) chose its cut and starting positions, from which r²SCAN+U relaxed it. A reconstruction may have been missed, and no other thickness was tried.", "The remaining notes are on the crystal's structure and ground state.", "Another structure of this formula, one from the Materials Project in space group C2/m, lies 10 meV per atom below the crystal.", "The magnetic order is undecided, since the lowest states are too close to rank with confidence.", "The ground state's Fermi level lies about 0.6 eV above a gap of about 2.1 eV, with 1 electron between them for every 12 atoms.", "The crystal comes out as a metal with its U, which suits insulators: a U favours moments, and an order of charges or orbitals that would open a gap can be missed."]}, "run_times": {"this_property": ["The learned potential PET-OMat, first guess at the structure, which DFT may not use (12 atoms): 9 s on 4 vCPUs (AMD EPYC).", "The learned potential PET-OMat, screening and relaxations of candidate slabs, 3 runs (at most 96 atoms): from 71 s (1 face) to 4.7 min (14 faces) on 16 vCPUs, summing to 7.1 min.", "r²SCAN+U relaxation in a fixed cell, 4 runs (spin-polarised, cell with vacuum): from 84 s (24 atoms, 104 k-points, 6 steps) to 3.0 min (36 atoms, 52 k-points, 11 steps) on 16 vCPUs (AMD EPYC), summing to 7.9 min.", "r²SCAN+U single point, 7 runs (spin-polarised): from 37 s (12 atoms, 1,596 k-points) to 1.9 min (24 atoms, 228 k-points, cell with vacuum) on 16 vCPUs (AMD EPYC), summing to 9.2 min.", "Together these used 6.5 vCPU-hours.", "These runs were for 4 cuts of its faces together."]}}